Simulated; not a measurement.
{"formula": "Ti2Pd9Te", "space_group": "P4/mmm", "property": "optical response and colour of a metal", "method": {"name": "r²SCAN", "program": "dft", "known_error": "In our tests on 21 metals, its reflectance near 633 nm missed the measured one by 4 percentage points in the median, but by 19 to 28 in copper, TiN and AuAl₂, and in an earlier test by 38 in VN."}, "notes": ["The spectrum is that of independent particles, without local fields or spin–orbit coupling. The free electrons' damping isn't calculated, but taken as 0.1 eV. The transitions between bands are smeared by 0.1 eV, and their lifetimes, which would smooth peaks and dips, are left out.", "A reflectance is a flat surface's at normal incidence, and the colour is that of its mirror reflection in daylight. They and ε are means over polarisations. The film is free-standing and has that mean ε, and the sunlight is AM1.5G. The sphere is far smaller than the wavelength, and a value for a range is a mean over photon energy. The dip is the lowest clear local minimum from 390 to 750 nm, and its place is only rough.", "The lowest plasmon is taken as the first energy at which ε₁ rises through zero with an ε₂ under 2, or under 5 if that zero is sharp."], "structure": {"cell": {"a": 3.935, "c": 12.01}, "sites": [["Ti", "2g", 0, 0, 0.3368], ["Pd", "1c", 0.5, 0.5, 0], ["Pd", "2e", 0, 0.5, 0.5], ["Pd", "2h", 0.5, 0.5, 0.3414], ["Pd", "4i", 0, 0.5, 0.1844], ["Te", "1a", 0, 0, 0]], "relaxed_in": "r²SCAN", "starting_structure": "a calculated one from the Alexandria database"}, "values": {"unscreened_plasma_energy_of_free_electrons_eV": 3.13, "least_unscreened_plasma_energy_over_polarisations_eV": 2.03, "polarisation_of_plasmon_and_onset": "across c", "lowest_plasmon_eV": null, "interband_onset_eV": null, "reflectance_percent": {"450 nm": 58, "550 nm": 63, "633 nm": 62, "650 nm": 61}, "permittivity_at_633_nm": {"ε1": 4.8, "ε2": 38}, "dip_in_reflectance": {"wavelength_nm": 460, "reflectance_percent": 58}, "interband_ε2": {"0.5 eV": 35, "0.75 eV": 27, "1 eV": 32, "1.25 eV": 42, "1.5 eV": 42, "2 eV": 38, "3 eV": 22, "5 eV": 6.5}, "colour_CIELAB": {"L*": 83, "a*": 0, "b*": 3, "C*": 3}, "sunlight_absorbed_by_an_opaque_piece_percent": 39, "daylight_through_a_10_nm_film_percent": 13, "width_of_hyperbolic_range_eV": 0.0, "absorption_of_a_small_sphere_in_water_um2_per_um3": {"400 to 700 nm": 9.7, "700 to 1350 nm": 2.8}, "mean_interband_ε2_from_800_to_2500_nm": 35}, "ground_state": {"method": "r²SCAN", "program": "dft", "energy_above_hull_meV_per_atom": 31, "magnetic_order": "none"}, "notes_on_the_results": {"notes": ["The free electrons' plasma energy is 3.13 eV (3.6 across c and 2.0 along c). The plasmon is given for light polarised across c, where the crystal conducts best. That polarisation's ε₁ first rises through zero at 0.68 eV, but with an ε₂ of 25 that is too damped to count as a plasmon. That polarisation has no plasmon up to 24 eV.", "Up to 8 eV, the mean ε₂ of the transitions between bands has a local peak of 43 at 1.4 eV. For light polarised across c, the ε₂ of the transitions between bands is already over 1 at 0.3 eV, the lowest energy that is looked at, so no onset is given.", "The absorption of a small sphere of it in water has no strong, clear peak between 0.5 and 5 eV, but rises to 82 μm² per μm³ by 5 eV. The sphere's plasmon needs ε₁ near −3.5 and a small ε₂.", "From 0.3 eV, the lowest energy that is looked at, to 0.68 eV, ε₁ is negative for one polarisation and positive for another. But to count as hyperbolic it has to be larger in size than ε₂ in both, and no such range is 0.05 eV wide. Within that stretch it comes nearest at 0.35 eV, where ε is −57 + 65i across c and 35 + 41i along c."]}, "run_times": {"this_property": ["r²SCAN single point with independent-particle optics (12 atoms, 324 k-points, 162-point k-mesh for the optics, 214 bands, k·p interpolation between the k-points): 4.5 min on 4 vCPUs (Intel Xeon)."]}}